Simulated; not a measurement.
{"formula": "ScHfAu6", "space_group": "Pmm2", "property": "relaxed structure and formation energy", "method": {"name": "r²SCAN", "program": "our DFT code", "known_error": "On alloys and other crystals with few anions or none in our tests, it missed measured formation enthalpies by 0.05 eV per atom and volumes by 1.5% on average. Its competing phases and elements may have used any of our builds. Put on one zero, their energies agreed within 0.13 meV per atom in nine of ten, but about one magnetic run in fifty ended in another state."}, "notes": ["A learned potential took the relaxation's first steps, and DFT finished it. No distortion of lower symmetry was looked for, except any that an order of spins or orbitals brings, so the crystal may be unstable against one.", "The values with spin–orbit coupling rest on a further run, with no atom moved. All the others leave it out. In our tests on six compounds, our DFT code and VASP differed by 0.01 eV per atom on average in the coupling's effect on the formation energy.", "The hull is built from a list of measured and predicted phases of these elements, in the same method. Most of those were relaxed by a learned potential and then loosely by DFT, which in a few left the potential's cell as it was.", "In our tests the cohesive energies of 22 transition metals missed by 0.4 eV per atom on average, and a compound carries its elements' errors in proportion.", "The states at the Fermi level are averaged over about 0.1 eV.", "A label such as Au1 counts that element's sites, in the structure's order.", "The formation energy is relative to hcp Sc (ferromagnetic in r²SCAN, unlike the real metal; the moments lower that metal by about 40 meV per Sc atom), hcp Hf and fcc Au.", "Our list of phases has no other structure of this formula, so none was compared."], "structure": {"cell": {"a": 4.842, "b": 5.98, "c": 4.96}, "sites": [["Sc", "1a", 0, 0, 0], ["Hf", "1d", 0.5, 0.5, 0.3115], ["Au", "1b", 0, 0.5, 0.0016], ["Au", "1c", 0.5, 0, 0.3127], ["Au", "2g", 0, 0.2537, 0.4938], ["Au", "2h", 0.5, 0.2488, 0.8171]], "relaxed_in": "r²SCAN", "before_relaxation": {"source": "a calculated one from the Open Quantum Materials Database", "space_group": "Pmm2", "cell": {"a": 4.864, "b": 5.995, "c": 4.989}, "sites": [["Sc", "1a", 0, 0, 0], ["Hf", "1d", 0.5, 0.5, 0.3129], ["Au", "1b", 0, 0.5, 0.0014], ["Au", "1c", 0.5, 0, 0.3148], ["Au", "2g", 0, 0.2534, 0.4929], ["Au", "2h", 0.5, 0.2495, 0.8197]]}}, "values": {"formation_energy_eV_per_atom": -0.6, "energy_above_hull_meV_per_atom": 4, "cohesive_energy_eV_per_atom": 4.47, "band_gap_eV": 0.0, "states_at_fermi_level_per_eV_per_atom": 0.35, "unenhanced_sommerfeld_coefficient_mJ_per_K2_per_mol_of_atoms": 0.82, "density_g_per_cm3": 16.25, "volume_Å3_per_atom": 17.95, "magnetic_order": "none", "formation_energy_with_spin_orbit_eV_per_atom": -0.623, "band_gap_with_spin_orbit_eV": 0.0, "states_at_fermi_level_with_spin_orbit_per_eV_per_atom": 0.34, "dimensions_of_bonding": 3, "is_polar": true, "nearest_neighbours_Å": {"Au–Au": 2.85, "Hf–Au": 2.87, "Sc–Au": 2.88}, "neighbours": {"Sc": "12 Au at 2.88 to 2.99 Å [anticuboctahedron]", "Hf": "12 Au at 2.87 to 2.99 Å [anticuboctahedron]", "Au1": "8 Au (2 at 2.85, 2 at 2.92 and 4 at 2.99 Å), 2 Hf at 2.87 Å and 2 Sc at 2.99 Å [anticuboctahedron]", "Au2": "8 Au (2 at 2.87, 2 at 2.91 and 4 at 3.00 Å), 2 Sc at 2.88 Å and 2 Hf at 2.99 Å [anticuboctahedron]", "Au3": "8 Au at 2.85 to 3.03 Å, 2 Sc at 2.88 and 2.93 Å and 2 Hf at 2.97 Å [anticuboctahedron]", "Au4": "8 Au at 2.87 to 3.00 Å, 2 Hf at 2.88 and 2.92 Å and 2 Sc at 2.98 Å [anticuboctahedron]"}, "lowest_mixture_of_other_formulas": [{"formula": "ScHfAu4", "space_group": "C2/m", "share_of_atoms": 0.375, "formation_energy_eV_per_atom": -0.765, "structure_is_by_analogy": true}, {"formula": "HfAu4", "space_group": "Pnma", "share_of_atoms": 0.312, "formation_energy_eV_per_atom": -0.433, "structure_is_by_analogy": true}, {"formula": "ScAu4", "space_group": "I4/m", "share_of_atoms": 0.312, "formation_energy_eV_per_atom": -0.582, "structure_is_from": "the Materials Project"}], "energy_above_that_mixture_meV_per_atom": 4}, "notes_on_the_results": {"notes": ["The relaxed crystal is itself among the listed phases, one from OQMD.", "No lower state came from starting with parallel or opposed spins."]}, "run_times": {"relaxation_and_ground_state": ["The learned potential PET-MAD, first guess at the structure, which DFT may not use (8 atoms): 18 s on 4 vCPUs (AMD EPYC).", "Our DFT code, r²SCAN single point, 9 runs: from 13 s (8 atoms, 200 k-points, light settings) to 53 s (16 atoms, 100 k-points, spin-polarised, light settings) on 4 vCPUs (AMD EPYC), summing to 3.5 min.", "Our DFT code, r²SCAN single point, 3 runs (16 atoms, spin-polarised, light settings): from 11 s (5×5×5 k-mesh) to 21 s (108 k-points) on 16 vCPUs (AMD EPYC), summing to 49 s.", "Our DFT code, r²SCAN relaxation, 2 runs (8 atoms): 12 s (256 k-points, 5 steps) and 18 s (588 k-points, 4 steps) on 16 vCPUs (AMD EPYC).", "Our DFT code, r²SCAN single point with band energies (8 atoms, 300 k-points, bands at 264 k-points): 20 s on 16 vCPUs (AMD EPYC).", "Our DFT code, r²SCAN single point with density of states (8 atoms, 180 k-points, 1,440-point k-mesh for the density of states): 15 s on 16 vCPUs (AMD EPYC).", "Our DFT code, r²SCAN+SOC single point with density of states (8 atoms, 180 k-points, 1,440-point k-mesh for the density of states): 50 s on 16 vCPUs (AMD EPYC).", "Together these used 59 vCPU-minutes."]}}